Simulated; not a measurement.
{"formula": "CeP5", "space_group": "P2_1/m", "property": "lattice thermal conductivity", "of": {"temperature_K": 300}, "method": {"name": "the phonons' Boltzmann equation by relaxation times, with three-phonon and isotope scattering but none by electrons or spins, and wave-like tunnelling between branches, on forces from r²SCAN", "program": "The DFT code and phono3py 4.13, with our own scripts for the force constants", "known_error": "In our tests near 300 K, some in PBEsol, crystals that were too anharmonic for this method or had imaginary modes came out at 0.3 to 4 times the measured value."}, "notes": ["An element's sites are numbered in the order in which the structure lists them.", "The supercells' electrons are smeared by 0.2 eV, which weakens any anomaly that comes from the Fermi surface.", "Wavevectors q are in the reciprocal axes of the conventional cell.", "The remaining notes are on the crystal's structure and ground state.", "The measured crystal that matches it was made under high pressure, and may be only metastable at normal pressure.", "r²SCAN leaves the 4f electron of trivalent Ce at the Fermi level, which can make an insulator a metal. A partly filled 4f shell has several states in r²SCAN, and a calculation can end in one that is up to 0.1 eV per atom above the lowest.", "In our tests on intermetallic compounds and pnictides of trivalent Ce, HSE06 closed so narrow a gap in about half, and widened it in most others. So the gap in r²SCAN can be too wide as well as too narrow, and the crystal may be a metal.", "r²SCAN can choose the wrong magnetic order, or give one to a crystal that really has none."], "caution": "Some of these results are doubtful; see the notes after them.", "structure": {"cell": {"a": 4.924, "b": 9.637, "c": 5.545, "beta": 105.11}, "sites": [["Ce", "2e", 0.0347, 0.25, 0.3712], ["P", "2e", 0.2895, 0.25, 0.9264], ["P", "4f", 0.2937, 0.5402, 0.3914], ["P", "4f", 0.3803, 0.5905, 0.0377]], "relaxed_in": "r²SCAN", "starting_structure": "a measured one from the Crystallography Open Database"}, "values": {"conductivity_W_per_m_K": null}, "ground_state": {"method": "r²SCAN", "program": "dft", "energy_above_hull_meV_per_atom": 0, "magnetic_order": "antiferromagnetic", "kind_of_order_is_decided_in_this_method": false}, "notes_on_the_results": {"notes": ["The conductivity isn't settled, since the fitted force constants give imaginary phonons, among them one of 12i cm⁻¹ at q = (1/2, 0, 0) (in the Brillouin zone of P2_1/m), with 55% of its kinetic energy on Ce and 45% on P (29% on P2 and 11% on P3), so the crystal may be unstable at 0 K in this method, though the error from the fit or the k-points can be as large in a soft mode.", "With the imaginary modes simply left out, phono3py gives 2.1 W/(m K) at 300 K, as a mean over directions, with principal values from 0.76 to 3.1. That is by relaxation times and tunnelling, and without four-phonon scattering. It may be far off, and counts as no value. In our test in DFT, five real crystals with modes of up to 110i cm⁻¹ came out at 0.3 to 1.9 times their measured conductivities.", "The forces are those of the antiferromagnetic state that was calculated, at 0 K. Its spins then have less symmetry than the crystal, so the fit averages the force constants over their domains, and misses the harmonic forces by 1.7%. Heat that the spins carry is left out, and so is their scattering of phonons. That scattering would lower the lattice's part, above all where the spins are disordered. In r²SCAN the crystal has no gap, or one of under 0.1 eV. Heat that electrons carry, which is most of a good metal's, is left out, and so is their scattering of phonons. In our test, InAs, InSb and black phosphorus, whose calculated gaps are under 0.1 eV, came within 13% of their measured conductivities. Cu, TiC and θ-TaN came within 15% of the lattice's part in published calculations that have that scattering, but W was 4 times as high. Al was about 2 to 3.5 times as high as published even without it. TiN, HfN, TaC and NbC, which were checked for their high values, were 4 to 9 times as high as published lattice parts.", "Its stability wasn't tested further by a spectrum from frozen waves.", "The remaining notes are on the crystal's structure and ground state.", "The magnetic order is undecided, since the lowest states are too close to rank with confidence."]}, "run_times": {"this_property": ["Drawing of randomly displaced supercells: 3 s on 4 vCPUs (Intel Xeon).", "r²SCAN single point, 62 runs (spin-polarised): from 2.5 min (72 atoms, 15 k-points) to 31 min (120 atoms, 12 k-points) on 16 vCPUs, summing to 9.4 h.", "phono3py, harmonic phonons, after a fit of force constants to given forces (12 atoms, 847 q-points): 58 s on 16 vCPUs (Intel Xeon).", "phono3py, phonon Boltzmann transport by relaxation times with three-phonon scattering, after a fit of force constants to given forces (12 atoms, 847 q-points): 3.4 min on 16 vCPUs (AMD EPYC).", "Together these used 151 vCPU-hours."]}}